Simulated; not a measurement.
{"formula": "K2TlAgBr5", "space_group": "Cmc2_1", "property": "magnetic ground state among collinear orders", "method": {"name": "r²SCAN+rVV10", "program": "dft", "known_error": "On insulators without a U in our tests, it told rightly whether a magnet has a net moment or is an antiferromagnet in 124 of 135, missed measured ordered moments by 0.4 μB on average, and gave an order to 9 of 22 that really have none. Its competing phases and elements may have used any of our builds. Put on one zero, their energies agreed within 0.13 meV per atom in nine of ten, but about one magnetic run in fifty ended in another state."}, "notes": ["The moments are spins alone, and a site's is that within a sphere whose radius is about 0.4 of its atom's shortest bond.", "A label such as Br1 counts that element's sites, in the structure's order.", "The values with spin–orbit coupling rest on a further run, with no atom moved and the spins started along c. All the others leave it out."], "caution": "Some of these results are doubtful; see the notes after them.", "structure": {"cell": {"a": 4.432, "b": 18.7, "c": 13.49}, "sites": [["K", "4a", 0, 0.1089, 0], ["K", "4a", 0, 0.1287, 0.3858], ["Tl", "4a", 0, 0.211, 0.6805], ["Ag", "4a", 0, 0.483, 0.2352], ["Br", "4a", 0, 0.0547, 0.642], ["Br", "4a", 0, 0.2827, 0.027], ["Br", "4a", 0, 0.3055, 0.3314], ["Br", "4a", 0, 0.3685, 0.6909], ["Br", "4a", 0, 0.495, 0.926]], "relaxed_in": "r²SCAN+rVV10", "starting_structure": "a calculated one from the Alexandria database"}, "values": {"magnetic_order": "antiferromagnetic", "kind_of_order_is_decided_in_this_method": true, "net_moment_μB_per_formula_unit": 0.0, "site_moments_μB": {"Tl": [0.19, -0.19], "Br1": [0.06, -0.06], "Br2": [0.11, -0.11], "Br3": [0.13, -0.13], "Br4": [0.09, -0.09]}, "with_spin_orbit": {"sizes_of_spin_moments_μB": {"Tl": 0.2}}, "without_it_on_the_same_k_points": {"sizes_of_spin_moments_μB": {"Tl": 0.21}}, "list_of_orders": [{"order": "the ground state's order (spins opposed in all of the Tl–Tl pairs at 7.22 Å and all at 9.58 Å)", "energy_meV_per_magnetic_atom": -4.2}, {"order": "spins opposed in all of the Tl–Tl pairs at 7.22 Å and none at 9.58 Å", "energy_meV_per_magnetic_atom": -1.3}, {"order": "parallel spins (0.1 μB on Tl)", "energy_meV_per_magnetic_atom": 0}, {"order": "no moments", "energy_meV_per_magnetic_atom": 0.5}]}, "ground_state": {"method": "r²SCAN+rVV10", "program": "dft", "energy_above_hull_meV_per_atom": 47}, "notes_on_the_results": {"notes": ["By their coarse meshes of k-points, the list's energies can be several meV off.", "Spins are parallel out to 3.04 Å, and opposed in all of the Br2–Br3 pairs at 3.82 Å and in none at 4.13 Å. The spins form (010) layers 1.6 to 7.7 Å apart, two up and two down.", "This is the lowest state found from seven collinear starts. The list's distances and energies, per magnetic atom, are from rougher runs with fewer k-points, on the structure relaxed from parallel spins. With the two compared states relaxed and with the full k-points, this state lies 5.0 meV per magnetic atom below parallel spins. The atoms that count as magnetic here are all of the Tl and 2/5 of the Br.", "The ground state's band edges weren't searched for again with spin–orbit coupling, so its gap with that may be too wide.", "In r²SCAN+rVV10, a gap as narrow as this crystal's is often half the real one, or less."]}}